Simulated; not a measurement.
{"material": "amorphous ZrO₂", "defect": "Ge in place of Zr", "method": "These results are calculated by density functional theory, in the hybrid HSE06 unless a key names another functional. The film is modelled by 6 periodic cells, with no surface, which were chosen from 12 for a low energy and a wide gap. First the learned potential PET-MAD-S 1.6 quenched them from the melt at about 70 K/ps, with springs to keep hot anions from pairing. r²SCAN then aged each by keeping whichever of over 100 local disturbances lowered it, and r²SCAN+rVV10 relaxed it to zero stress. Plain r²SCAN then relaxed its atoms once more. Each site is a random Zr atom of a cell. The film only relaxes about the defect, and isn't melted or annealed with it, so an impurity that was there during growth may be bonded otherwise. Our plane-wave PAW DFT code relaxed each charge at fixed volume and spin, first in r²SCAN (500 eV) from distorted starts and from the neighbouring charges' structures, and then in HSE06 (450 eV) from the best of those, at Γ. Spin–orbit coupling and zero-point motion are left out. Charged cells have Kumagai and Oba's correction, and vertical levels that of Gake et al., both in our own code, with the film's dielectric constants from perturbation theory in r²SCAN, at Γ in one to three of its cells.", "known_error": "In our tests, mostly on vacancies, H and main-group guests in oxides and nitrides, a site's thermodynamic level in HSE06 moved by 0.05 eV in VASP at the same structures (root mean square), by 0.2 in a cell four times as large, and by 0.2 with 60% more starts, which moved a mean of six sites by 0.1. Most hardly moved, and a few by 1 eV or more. Those starts moved HSE06's vertical levels by 0.4 eV, and formation energies in both HSE06 and r²SCAN by 0.2, apart from two sites in Si₃N₄. Where we compared them, HSE06's gaps of such cells lay from about 1.5 eV under measured ones (SiO₂ and AlN) to about 1 over (Nb₂O₅), so whether a level near an edge is in a real film's gap isn't settled.", "check_against_measurements": "In HSE06, eleven vertical levels in amorphous oxides were 0.9 eV from measured absorption, photoemission and detrapping energies (root mean square), which misses our bar of 0.6, though an absorption also has the attraction that these leave out. The error in a change was 1.2 eV, against 2.1 for predicting none. HSE06's thermodynamic levels in two silicate glasses failed against redox potentials in melts: under 80% of pairs were in order, and changes were worse than predicting none. A melt compensates each charge and these cells don't, and the errors follow the defect's charge, by about 1 eV for each unit.", "definitions": "A level is the Fermi level at which two relaxed charges are equal in energy, whatever barrier lies between them. A vertical level keeps the atoms of its first charge, and has no attraction between electron and hole. Each method's edges are its own highest filled and lowest empty levels of the same cell with nothing added. They can be tail states, and they and the film's own traps can lie on the miscoordinated atoms that a fast quench leaves. U is the level at which a charge gains an electron less that at which it loses one. It is given only at sites where every carrier is on or beside the defect, and the spin on the Ge changes in both steps with no bond between anions made or broken, so its mean needn't be the difference of the mean levels. A carrier counts as spread if under about half of it lies in a sphere of 15 atoms' volume. So small a cell can't hold a shallow, hydrogen-like state. A state with no unpaired electron is spin-restricted. Each method has its own state of each charge, which is the lowest that it found, except that one with a spread carrier has to be 0.7 eV lower to count, and one with a carrier trapped elsewhere 0.5 eV. Charges that weren't tried can be lower, as the film itself can trap further carriers. A bond is any contact within 0.45 Å of the covalent radii's sum that no third atom bridges at over 80°. Formation energies have the Fermi level at the method's own valence edge, and exchange atoms with Ge and ω-Zr. They leave out what the glass itself gained, where undoing the defect shows a gain. If the Ge held all the change, its formal valence would be the charge plus 4. An atom's spin or share is that in its Voronoi cell.", "charges_tried": ["+1", "0", "−1", "−2"], "site": "4 of 6", "place_angstrom": [2.59, 6.54, 3.58], "bonds_of_the_Zr_that_was_there_in_r2scan": "O at 2.05, O at 2.05, O at 2.06, O at 2.09, O at 2.19, O at 2.23, O at 2.37 Å", "the_host_cells_atoms_by_number_of_bonds_in_r2scan": {"O": {"2": 1, "3": 39, "4": 31, "5": 1}, "Zr": {"5": 1, "6": 10, "7": 18, "8": 6, "9": 1}}, "structure_before_relaxing_made_from_the_r2scan_host": {"lattice_angstrom": [[11.041, -0.107, 0.122], [-0.105, 10.782, 0.028], [0.122, 0.026, 10.953]], "positions_angstrom": {"O1": [5.51, 8.08, 8.32], "O2": [8.86, 9.59, 6.84], "O3": [7.61, 2.28, 3.08], "O4": [1.16, 2.98, 8.62], "O5": [11.15, 0.5, 3.02], "O6": [10.38, 8.75, 3.16], "O7": [1.52, 3.02, 2.98], "O8": [6.47, 6.99, 5.69], "O9": [3.62, 4.67, 4.07], "O10": [1.68, 5.75, 6.64], "O11": [10.13, 2.62, 3.97], "O12": [0.01, 10.02, 5.31], "O13": [8.97, 2.96, 6.81], "O14": [3.44, 6.19, 1.74], "O15": [5.95, 10.81, 1.0], "O16": [10.96, 1.45, 0.61], "O17": [1.36, 7.7, 2.43], "O18": [6.65, 10.37, 7.87], "O19": [3.98, 9.47, 10.57], "O20": [6.3, 4.5, 7.44], "O21": [0.98, 7.93, 10.6], "O22": [0.72, 5.46, 1.34], "O23": [4.55, 5.43, 10.55], "O24": [4.47, 9.23, 6.11], "O25": [5.47, 8.26, 1.84], "O26": [9.02, 11.32, 9.09], "O27": [6.74, 1.75, 6.03], "O28": [7.2, 5.17, 1.77], "O29": [3.93, 6.95, 5.13], "O30": [5.68, 6.32, 3.46], "O31": [2.52, 0.99, 10.52], "O32": [7.64, -1.32, 10.39], "O33": [5.76, 2.84, 0.75], "O34": [9.82, 8.29, 8.94], "O35": [1.56, 7.88, 5.03], "O36": [2.75, 9.08, 8.3], "O37": [1.91, 10.08, 1.52], "O38": [4.08, 3.5, 6.29], "O39": [7.22, 4.72, 9.86], "O40": [0.88, 5.55, 4.19], "O41": [8.94, 8.22, 0.98], "O42": [7.56, 8.13, 3.37], "O43": [6.88, 9.59, 5.28], "O44": [6.84, 4.45, 4.73], "O45": [9.06, 0.79, 5.12], "O46": [0.67, 7.89, 7.31], "O47": [8.34, 10.53, 2.71], "O48": [5.5, -0.41, 3.36], "O49": [9.83, 6.15, 10.54], "O50": [5.21, 0.97, 9.47], "O51": [3.99, 3.34, 8.91], "O52": [4.86, 1.91, 4.15], "O53": [9.47, 3.35, 9.7], "O54": [9.57, 6.08, 2.7], "O55": [1.84, 5.56, 9.3], "O56": [7.26, 2.23, 8.6], "O57": [9.19, 7.46, 5.36], "O58": [6.47, 7.07, 10.67], "O59": [8.13, 1.59, 0.54], "O60": [2.18, 0.72, 4.27], "O61": [10.13, 5.5, 7.65], "O62": [3.83, 1.21, 1.72], "O63": [4.37, 0.84, 7.04], "O64": [9.39, 4.86, 4.84], "O65": [3.43, 8.74, 3.34], "O66": [2.5, 3.34, 0.59], "O67": [1.54, 2.87, 5.88], "O68": [10.7, 0.94, 7.19], "O69": [9.55, 3.51, 1.63], "O70": [7.68, 6.7, 8.24], "O71": [0.52, 10.59, 9.18], "O72": [4.08, 5.98, 7.49], "Zr73": [10.72, 9.62, 7.65], "Zr74": [2.8, 7.58, 6.77], "Zr75": [7.3, 9.25, 1.59], "Zr76": [3.0, 2.78, 4.47], "Zr77": [8.45, 4.33, 8.25], "Zr78": [0.15, 6.69, 9.0], "Zr79": [5.44, 2.51, 7.7], "Zr80": [7.26, 0.61, 10.04], "Zr81": [8.38, 7.53, 10.12], "Zr82": [1.66, 1.44, 1.62], "Zr83": [7.89, 3.7, 0.48], "Zr84": [10.78, 4.38, 3.03], "Zr85": [10.85, 1.71, 9.5], "Zr86": [5.32, 11.05, 5.41], "Zr87": [4.04, 9.83, 1.67], "Zr88": [5.87, 1.57, 2.38], "Zr89": [5.1, 5.24, 5.52], "Zr90": [5.41, 8.26, 4.19], "Zr91": [10.85, 6.29, 5.84], "Zr92": [1.23, 9.45, 3.61], "Zr93": [1.96, 9.71, 10.28], "Zr94": [7.88, 6.15, 3.91], "Zr95": [2.4, 4.1, 7.58], "Zr96": [9.0, 9.47, 4.52], "Zr97": [2.4, 5.25, 0.23], "Zr98": [5.48, 6.19, 1.32], "Zr99": [8.26, 3.01, 4.91], "Zr100": [0.26, 1.38, 5.06], "Zr101": [9.49, 1.45, 2.2], "Zr102": [7.15, 8.35, 7.05], "Zr103": [4.1, 2.28, 10.67], "Zr104": [10.69, 7.28, 1.55], "Zr105": [8.44, 0.9, 7.16], "Zr106": [4.62, 9.93, 8.41], "Zr107": [5.67, 6.0, 8.92], "Ge108": [2.59, 6.54, 3.58]}}, "gap_in_hse06_ev": 4.98, "gap_in_r2scan_ev": 3.82, "levels": [{"charges": "+1/0", "above_valence_edge_in_hse06_ev": 0.88, "below_conduction_edge_in_hse06_ev": 4.1, "above_valence_edge_in_r2scan_ev": 0.27, "notes_on_hse06": ["Here the spin changes on the atoms beside the Ge, and hardly on the Ge itself."]}, {"charges": "0/−1", "above_valence_edge_in_hse06_ev": 4.73, "below_conduction_edge_in_hse06_ev": 0.25, "above_valence_edge_in_r2scan_ev": 3.95}, {"charges": "−1/−2", "above_valence_edge_in_hse06_ev": 3.45, "below_conduction_edge_in_hse06_ev": 1.53, "above_valence_edge_in_r2scan_ev": 2.58}, {"charges": "0/−2", "above_valence_edge_in_hse06_ev": 4.09, "below_conduction_edge_in_hse06_ev": 0.89, "above_valence_edge_in_r2scan_ev": 3.27}], "vertical_levels": [{"from_charge": "+1", "to_charge": "0", "above_valence_edge_in_hse06_ev": 2.5, "below_conduction_edge_in_hse06_ev": 2.48}, {"from_charge": "−1", "to_charge": "0", "above_valence_edge_in_hse06_ev": 2.79, "below_conduction_edge_in_hse06_ev": 2.19}, {"from_charge": "−1", "to_charge": "−2", "above_valence_edge_in_hse06_ev": 4.94, "below_conduction_edge_in_hse06_ev": 0.04}, {"from_charge": "−2", "to_charge": "−1", "above_valence_edge_in_hse06_ev": 1.69, "below_conduction_edge_in_hse06_ev": 3.29}], "u_by_charge_in_hse06_ev": {"−1": -1.28}, "states_in_hse06": [{"charge": "+1", "unpaired_electrons": 1, "carriers": "on or beside the defect", "lowest_of_the_charges_tried_at_fermi_levels": "below 0.88 eV", "formation_energy_in_r2scan_ev": 6.06, "correction_included_in_hse06_ev": -0.03, "bonds_of_the_added_Ge": "O at 1.81, O at 1.83, O at 1.86, O at 1.86, O at 1.89 Å", "atoms_with_most_spin": [{"atom": "O35", "spin": 0.66, "from_the_added_atom_angstrom": 2.7, "bonds": "Zr at 2.18, Zr at 2.22, Zr at 2.29 Å"}, {"atom": "O17", "spin": 0.24, "from_the_added_atom_angstrom": 1.9, "bonds": "Ge at 1.86, Zr at 2.17, Zr at 2.25 Å"}], "other_minima": [{"uncorrected_energy_over_this_in_hse06_ev": -0.15, "unpaired_electrons": 1, "carriers": "some trapped elsewhere in the film"}, {"uncorrected_energy_over_this_in_hse06_ev": 0.09, "unpaired_electrons": 1, "carriers": "some trapped elsewhere in the film"}], "unpaired_electrons_tried_in_either_method": [1], "starts": {"HSE06": 3, "r²SCAN": 10}, "largest_force_ev_per_angstrom": 0.031, "relaxed_positions_of_atoms_that_moved_over_0.15_angstrom": {"O14": [3.43, 6.05, 1.92], "O17": [1.6, 7.57, 2.85], "O23": [4.51, 5.59, 10.59], "O29": [3.68, 6.96, 4.85], "O35": [1.35, 7.94, 5.1], "O40": [1.06, 5.49, 4.17], "O48": [5.71, -0.38, 3.3], "O49": [9.8, 6.07, 10.4], "O60": [2.14, 0.76, 4.42], "O65": [3.46, 9.23, 3.49], "O72": [4.15, 6.08, 7.36], "Zr92": [1.34, 9.57, 3.66], "Zr104": [10.8, 7.35, 1.69], "Ge108": [2.63, 6.18, 3.53]}}, {"charge": "0", "unpaired_electrons": 0, "lowest_of_the_charges_tried_at_fermi_levels": "above 0.88 eV and below 4.09 eV", "formation_energy_in_r2scan_ev": 6.33, "bonds_of_the_added_Ge": "O at 1.80, O at 1.85, O at 1.88, O at 1.89, O at 2.01, O at 2.06 Å", "other_minima": [{"uncorrected_energy_over_this_in_hse06_ev": 0.17, "unpaired_electrons": 0}], "unpaired_electrons_tried_in_either_method": [0], "starts": {"HSE06": 2, "r²SCAN": 10}, "largest_force_ev_per_angstrom": 0.054, "relaxed_positions_of_atoms_that_moved_over_0.15_angstrom": {"O9": [4.19, 4.26, 3.92], "O14": [3.36, 6.15, 2.03], "O23": [4.48, 5.53, 10.65], "O24": [4.38, 9.08, 6.01], "O28": [7.12, 5.07, 1.66], "O29": [3.76, 6.74, 4.87], "O30": [5.86, 6.31, 3.49], "O40": [1.16, 5.65, 4.03], "O44": [7.07, 4.54, 4.83], "O52": [4.81, 1.7, 4.23], "O64": [9.66, 4.89, 4.85], "Zr94": [8.02, 6.24, 4.06], "Ge108": [2.48, 6.87, 3.49]}}, {"charge": "−1", "unpaired_electrons": 1, "carriers": "on or beside the defect", "formation_energy_in_r2scan_ev": 10.28, "correction_included_in_hse06_ev": 0.18, "bonds_of_the_added_Ge": "O at 1.82, O at 1.94, O at 2.01, O at 2.11, O at 2.26 Å", "atoms_with_most_spin": [{"atom": "Ge108", "spin": 0.41}, {"atom": "O14", "spin": 0.13, "from_the_added_atom_angstrom": 2.0, "bonds": "Ge at 2.01, Zr at 2.04, Zr at 2.10 Å"}, {"atom": "O29", "spin": 0.11, "from_the_added_atom_angstrom": 2.3, "bonds": "Zr at 2.06, Zr at 2.08, Zr at 2.15, Ge at 2.26 Å"}], "other_minima": [{"uncorrected_energy_over_this_in_hse06_ev": -0.29, "unpaired_electrons": 1, "carriers": "some trapped elsewhere in the film"}], "unpaired_electrons_tried_in_either_method": [1], "starts": {"HSE06": 2, "r²SCAN": 15}, "largest_force_ev_per_angstrom": 0.029, "relaxed_positions_of_atoms_that_moved_over_0.15_angstrom": {"O9": [3.95, 4.46, 4.01], "O28": [7.05, 5.02, 1.66], "O65": [3.42, 8.94, 3.4], "Zr94": [7.96, 6.23, 4.08], "Ge108": [2.42, 6.69, 3.48]}}, {"charge": "−2", "unpaired_electrons": 0, "carriers": "on or beside the defect", "lowest_of_the_charges_tried_at_fermi_levels": "above 4.09 eV", "formation_energy_in_r2scan_ev": 12.86, "correction_included_in_hse06_ev": 0.44, "bonds_of_the_added_Ge": "O at 1.90, O at 1.96, O at 2.13, O at 2.28 Å", "unpaired_electrons_tried_in_either_method": [0, 2], "starts": {"HSE06": 2, "r²SCAN": 29}, "largest_force_ev_per_angstrom": 0.034, "relaxed_positions_of_atoms_that_moved_over_0.15_angstrom": {"O2": [8.78, 9.83, 6.63], "O6": [10.96, 8.54, 2.98], "O9": [3.61, 4.67, 4.27], "O10": [1.6, 5.88, 6.88], "O14": [3.71, 5.63, 1.91], "O17": [1.97, 7.62, 0.52], "O21": [0.1, 8.06, 10.17], "O23": [4.5, 5.72, 10.5], "O32": [7.76, -1.29, 10.49], "O34": [9.11, 8.41, 8.43], "O35": [1.53, 8.0, 5.16], "O36": [2.8, 8.92, 8.36], "O39": [7.09, 4.56, 9.88], "O40": [0.79, 5.44, 4.37], "O41": [8.92, 8.0, 1.03], "O45": [9.03, 0.92, 5.05], "O46": [0.48, 8.0, 7.38], "O47": [8.5, 10.45, 2.65], "O49": [9.61, 5.84, 10.01], "O58": [6.63, 7.04, 10.67], "O60": [2.15, 0.69, 4.51], "O61": [10.08, 5.51, 7.44], "O64": [9.24, 4.89, 4.72], "O65": [3.41, 8.99, 3.38], "O70": [7.62, 6.51, 8.25], "Zr73": [10.55, 9.68, 7.71], "Zr78": [0.2, 6.49, 8.79], "Zr91": [10.89, 6.45, 5.79], "Zr92": [1.44, 9.57, 3.78], "Zr93": [1.93, 9.43, 10.32], "Zr97": [2.45, 5.5, 0.32], "Zr102": [7.35, 8.34, 7.14], "Zr104": [10.84, 7.31, 1.44], "Ge108": [2.76, 6.2, 3.52]}}]}